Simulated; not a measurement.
{"formula": "FrRbAg2Po2", "space_group": "P-3m1", "property": "refractive index and optical absorption", "method": {"name": "r²SCAN+rVV10 by independent particles, moved to HSE06's gap, without excitons, local fields, phonons or spin–orbit coupling", "program": "dft"}, "notes": ["The remaining notes are on the crystal's structure and ground state.", "Nearly all the compounds of Fr and Po from which the hull is built are copies of like elements' compounds, so a missing competing phase is likelier than usual.", "Without spin–orbit coupling, the gap in r²SCAN+rVV10 of a compound of Pb, Bi or Po can be far wider than the real one, as it is in PbTe and Bi₂Te₃."], "caution": "Some of these results are doubtful; see the notes after them.", "values": {"refractive_index_at_589_nm": null, "onset_of_direct_absorption_at_1_per_μm_eV": null}, "structure": {"cell": {"a": 4.947, "c": 10.747}, "sites": [["Fr", "1a", 0, 0, 0], ["Rb", "1b", 0, 0, 0.5], ["Ag", "2d", "1/3", "2/3", 0.2669], ["Po", "2d", "1/3", "2/3", 0.7347]], "relaxed_in": "r²SCAN+rVV10", "starting_structure": "a guess, made by putting other elements into another crystal's structure, with its cell estimated from like compounds, by learned potentials and a fit to DFT's volumes"}, "ground_state": {"method": "r²SCAN+rVV10", "program": "dft", "energy_above_hull_meV_per_atom": 7, "magnetic_order": "none"}, "notes_on_the_results": {"notes": ["The unshifted direct gap is under 0.15 eV. The dipoles grow as one over that gap, and a shift doesn't shrink them, so the absorption near the edge can be far too high. So none of the figures in these notes is given as a value.", "Optical spectrum by independent particles, in the DFT code with r²SCAN+rVV10, without excitons, local fields, phonons or spin–orbit coupling. Every transition is moved up by 0.35 eV, which makes the least direct gap 0.43 eV, as in HSE06. That is also its band gap.", "The transition across r²SCAN+rVV10's least direct gap, at Γ, is allowed: its Kane energy 2|p|²/m is 7.18 eV, as a mean over polarisations (11 across c and 0.00 along c). That is summed over the 2 transitions within about 0.03 eV of the lowest.", "Averaged over polarisations, absorption reaches 1 per μm (10⁴ cm⁻¹) at 0.43 eV, which is at the band gap of 0.43 eV, and 10 per μm at 1.39 eV. At 589 nm (2.10 eV) it is 13 per μm.", "Some polarisation reaches 1 per μm at 0.43 eV, and at 1.94 eV all of them do, a spread of 1.51 eV. By axis, it is first reached at 0.43 eV across c and 1.94 eV along c.", "Up to 7 eV, the mean ε₂, smoothed by 0.1 eV, has peaks of 4.2 at 0.6 eV, 4.6 at 1.5 eV, 8.6 at 4.0 eV and 5.1 at 5.5 eV.", "With the ions held, the mean permittivity is 10.18 in the static limit, for a long-wave index of 3.19 and a birefringence of 1.333. At 589 nm the mean refractive index is 2.52 (2.62 across c and 2.40 along c), with a birefringence of 0.219. That photon's energy lies above the direct gap, so the index there is the real part of a complex one, and can change fast with the wavelength. The mean index rises by 0.0785 from 656 to 486 nm, for an Abbe number of 19.4, which doesn't count, since the crystal absorbs at or near those wavelengths.", "Sunlight (AM1.5G) offers 66.8 mA/cm² above the band gap of 0.43 eV, of which a film 500 nm thick on a mirror, with no reflection at its front, absorbs 66.6. With only the radiative loss of a perfect absorber with that gap, the film's efficiency would be 11.2%.", "The shift exceeds the gap that it corrects, so the strength of the absorption near the edge is uncertain. With Po, spin–orbit coupling could lower the edge by anything from almost nothing to about 1.2 eV, and no value from this spectrum is corrected for that. If p, d or f levels of Po form a band edge, spin–orbit coupling mixes them, which can shrink the spread between polarisations."], "on_the_method": {"known_error": "Our tests don't cover a spectrum that fails its checks."}}, "run_times": {"this_property": ["HSE06 single point (6 atoms, 72 k-points): 22 s on 16 vCPUs (Intel Xeon).", "HSE06 single point with band energies (6 atoms, 72 k-points, bands at 3 k-points): 55 s on 16 vCPUs (Intel Xeon).", "r²SCAN+rVV10 single point with independent-particle optics, 2 runs (6 atoms, 300 k-points): 53 s (1 k-point for the optics, 9 empty bands) and 18 min (39 empty bands, k·p interpolation between the k-points) on 4 vCPUs (Intel Xeon).", "Together these used 94 vCPU-minutes."]}}